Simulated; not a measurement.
{"formula": "LaGaOSe2", "space_group": "Pca2_1", "property": "spontaneous polarisation and its reversal", "method": {"name": "r²SCAN, by the Berry phase along a path from a relaxed non-polar structure, at 0 K", "program": "The DFT code, with our own scripts for that structure, the path, the branch and the barrier", "known_error": "In our tests on 22 ferroelectric phases, the polarisation at 0 K was typically 28% from the one measured at finite temperature and usually too high, by half or more in all five with barriers under 5 meV per atom. At worst it was 6.6 times the measured one in SrBi₂Ta₂O₉ and 3.5 times in Sn₂P₂S₆, or 1.9 and 2.3 times other published values, which we took up only after seeing those misses. No measurement tests the barrier or the field."}, "notes": ["The polarisation is the change from the reference, a non-polar structure halfway to the reversed crystal, on the one branch that the Berry phase follows over 6 points of a path from there to the crystal, which are interpolated and not relaxed. It is the charge that this route carries, and one that moves other atoms, or turns whole molecules, can give another size or the opposite sign.", "The reference was relaxed with its symmetry held, and is given with its own axes, origin and order of sites.", "The shifts of the crystal's sites run from the reference to the crystal, and are measured from the mean of the O atoms.", "The reference is the top of the path. Another route could be easier.", "The ideal field comes from the path's steepest slope of the energy against the polarisation, with the whole crystal turning over at once. Real crystals switch at far lower fields, by moving the walls between domains, if they don't break down first.", "The remaining notes are on the crystal's structure and ground state.", "The gap in r²SCAN is typically 20 to 30% too narrow, by our tests."], "structure": {"cell": {"a": 6, "b": 12.294, "c": 5.978}, "sites": [["La", "4a", 0.0025, 0.0953, 0], ["Ga", "4a", 0.0787, 0.3985, 0.4099], ["O", "4a", 0.2507, 0.9986, 0.7469], ["Se", "4a", 0.0068, 0.7795, 1.0021], ["Se", "4a", 0.0279, 0.4155, 1.0062]], "relaxed_in": "r²SCAN", "starting_structure": "a calculated one from the Materials Project"}, "values": {"spontaneous_polarisation_μC_per_cm2": 26.5, "switching_barrier_upper_bound_meV_per_atom": 46.3, "polar_well_depth_upper_bound_meV_per_atom": 46.3, "ideal_switching_field_upper_bound_MV_per_cm": 20.7, "its_components_along_the_axes_μC_per_cm2": {"c": -26.5}, "quanta_between_branches_μC_per_cm2": {"c": 21.7}, "shifts_along_the_polarisation_Å": {"La": -0.02, "Ga": 0.52, "O": 0.0, "Se1": -0.03, "Se2": -0.06}, "reference_band_gap_eV": 1.6, "reference_energy_above_the_crystal_meV_per_atom": 46.3, "reference_structure": {"space_group": "Pbcm", "cell": {"a": 12.523, "b": 6.002, "c": 5.835}, "sites": [["La", "4d", 0.0955, 0.0023, 0.25], ["Ga", "4d", 0.3997, 0.4329, 0.25], ["O", "4c", 0.9989, 0.25, 0], ["Se", "4d", 0.2186, 0.5087, 0.25], ["Se", "4d", 0.4149, 0.032, 0.25]]}}, "ground_state": {"method": "r²SCAN", "program": "dft", "energy_above_hull_meV_per_atom": 0, "magnetic_order": "none"}, "notes_on_the_results": {"notes": ["The path has a gap at every point that was calculated.", "Another reference, in space group P4/nmm, lies 90.5 meV per atom above the crystal. Its unrelaxed path's barrier is 90.5 meV per atom. It gives the same polarisation."]}, "run_times": {"this_property": ["r²SCAN relaxation, 3 runs (20 atoms): from 13 s (24 k-points, 6 steps) to 16 s (100 k-points, 2 steps) on 16 vCPUs (AMD EPYC), summing to 44 s.", "r²SCAN single point, 2 runs: 20 s (10 atoms, 196 k-points) and 40 s (20 atoms, 100 k-points) on 4 vCPUs (AMD EPYC).", "r²SCAN single point with band energies (20 atoms, 24 k-points, bands at 56 k-points): 14 s on 16 vCPUs (AMD EPYC).", "r²SCAN single point with band energies, 3 runs: from 12 s (10 atoms, 50 k-points, bands at 8 k-points) to 25 s (20 atoms, 24 k-points, bands at 12 k-points) on 4 vCPUs (AMD EPYC), summing to 56 s.", "r²SCAN single point with Berry-phase polarisation, 12 runs (20 atoms, 75 k-points): 1.9 to 3.4 min each on 4 vCPUs (AMD EPYC), summing to 34 min.", "Together these used 2.7 vCPU-hours."]}}